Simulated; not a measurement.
{"formula": "LaRhN", "space_group": "P4_2/mmc", "property": "plasma frequency and Fermi velocity", "method": {"name": "r²SCAN", "program": "The DFT code and BoltzTraP2 26.3.1", "known_error": "In our tests on 28 metals, its plasma frequencies missed the measured ones by 13% in the median and were mostly too high, most of all in the magnets Fe and FeSn, at 1.7 and 2.6 times the measured."}, "notes": ["BoltzTraP2 interpolated the bands from 450 irreducible k-points. The sums over the Fermi surface are at 300 K, without spin–orbit coupling. The plasma frequency is Drude's, unscreened. All electrons are taken to have one mean free path λ, which isn't calculated. Correlations that make electrons heavier are left out."], "structure": {"cell": {"a": 3.831, "c": 7.356}, "sites": [["La", "2e", 0, 0, 0.25], ["Rh", "2b", 0.5, 0.5, 0], ["N", "2c", 0, 0.5, 0]], "relaxed_in": "r²SCAN", "starting_structure": "a calculated one from the Alexandria database"}, "values": {"plasma_frequency_eV": 3.98, "rms_fermi_velocity_1e5_m_per_s": 6.09, "resistivity_times_mean_free_path_1e-16_ohm_m2": 19.5, "lowest_plasma_frequency_eV": 0.65, "highest_plasma_frequency_eV": 4.85, "resistivity_times_mean_free_path_along_best_axis_1e-16_ohm_m2": 13.2, "resistivity_times_mean_free_path_along_worst_axis_1e-16_ohm_m2": 523}, "ground_state": {"method": "r²SCAN", "program": "dft", "energy_above_hull_meV_per_atom": 9, "magnetic_order": "none"}, "notes_on_the_results": {"notes": ["The plasma frequency is 4.85 eV in the ab plane and 0.65 along c, with a root mean square of 3.98. On their own k-mesh, these sums have 0.29 states per eV and atom at the Fermi level.", "The resistivity times λ is 13.2 × 10⁻¹⁶ Ω m² in the ab plane and 523 along c, with a harmonic mean of 19.5."]}, "run_times": {"this_property": ["r²SCAN single point with band energies, 4 runs (6 atoms, 400 k-points): from 12 s (bands at 75 k-points) to 24 s (bands at 320 k-points) on 4 vCPUs (AMD EPYC), summing to 69 s.", "r²SCAN single point with band energies (6 atoms, 400 k-points, bands at 450 k-points): 8 s on 16 vCPUs (AMD EPYC).", "BoltzTraP2, band interpolation and Boltzmann transport, 3 runs (6 atoms): from 5 s (4 bands, 75 irreducible k-points) to 6 s (5 bands, 450 irreducible k-points) on 4 vCPUs (AMD EPYC), summing to 16 s.", "Together these used 7.8 vCPU-minutes."]}}